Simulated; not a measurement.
{"formula": "BaRhSi3", "space_group": "I4mm", "property": "orbital make-up of the electronic states", "method": {"name": "r²SCAN, with Löwdin's projections of the states", "program": "our DFT code", "known_error": "In our tests on 61 crystals, our DFT code and VASP agreed within 0.05 eV on a centre and 1 point on a share nine times in ten, but another choice of orbitals often changes a share by 10 to 60% of itself, and typically moves a centre by 0.1 eV, or by 0.3 for an early metal's d and 0.7 for a metal's p."}, "notes": ["Our DFT code projects the states on free atoms' orbitals, made orthogonal by Löwdin's method, and our own script averages over energy, so counts and shares are approximate.", "A shell's centre is the mean energy of the middle 80% of its filled states, over all its element's atoms, and its marks are the means around their 10% and 90% points. Its count includes its share of the bonds, so a formally empty shell has one too.", "Energies are from the Fermi level, and states are counted down to −12 eV, or −17 for Ba 5p and Si 3p. A shell may have gaps between its marks, so its centre is a mean and needn't be a level. Weight in a distant band can pull a mark far out, and the centre too.", "Densities of states are of both spins, and are converged to about 5%, except beside narrow peaks and in dips. Those at the Fermi level are averaged over about 0.1 eV, so beside a steep edge they take in its tail.", "The rest of the states lies in shells that aren't named, such as most elements' outer s, or in no orbital, as between the atoms. Most metals' empty p shells aren't projected on, so their neighbours' counts and shares take in part of that weight.", "The empty d shell of Ba is projected on for the shares, and not for the counts.", "The d shell of Ba is wide enough to take in part of the neighbours' states, so its weight at the Fermi level can be too high.", "These states are calculated without spin–orbit coupling, which would split Ba 5p."], "structure": {"cell": {"a": 4.353, "c": 10.227}, "sites": [["Ba", "2a", 0, 0, 0], ["Rh", "2a", 0, 0, 0.3495], ["Si", "2a", 0, 0, 0.6036], ["Si", "4b", 0, 0.5, 0.2456]], "relaxed_in": "r²SCAN", "starting_structure": "a calculated one from the Alexandria database"}, "values": {"filled_shells": {"Ba 5p": {"electrons_per_atom": 5.9, "centre_eV": -12.77, "lower_mark_eV": -13.2, "upper_mark_eV": -9.9}, "Rh 4d": {"electrons_per_atom": 8.5, "centre_eV": -2.76, "lower_mark_eV": -4.7, "upper_mark_eV": -1.1}, "Si 3p": {"electrons_per_atom": 2.9, "centre_eV": -3.27, "lower_mark_eV": -8.8, "upper_mark_eV": -0.6}}, "states_at_the_fermi_level_per_eV_per_atom": 0.35, "mean_states_per_eV_per_atom_in_ranges_from_the_fermi_level": {"−1.5 to 0 eV": 0.56, "−0.3 to 0 eV": 0.46, "0 to 0.3 eV": 0.29, "0 to 1.5 eV": 0.3}, "shares_at_the_fermi_level_percent": {"Si 3p": 46, "Rh 4d": 22, "Ba 5d": 14, "the rest": 17}, "states_at_the_fermi_level_per_eV_per_atom_of_its_element": {"Ba 5d": 0.25, "Rh 4d": 0.39, "Si 3p": 0.27}}, "ground_state": {"method": "r²SCAN", "program": "our DFT code", "energy_above_hull_meV_per_atom": 73, "magnetic_order": "none"}, "notes_on_the_results": {"notes": ["Within 1.5 eV of the Fermi level the density of states, per eV and atom and averaged over about 0.1 eV, is highest (0.71) at the lower end of that range. Within 1.5 eV of the Fermi level it is lowest (0.17) at the upper end of that range."]}, "run_times": {"this_property": ["Our DFT code, r²SCAN single point with density of states, 2 runs (5 atoms, 9×9×9 k-mesh, 16×16×16 k-mesh for the density of states): 42 s each on 4 vCPUs (AMD EPYC).", "Of these, the runs added for the analysis of the shells (methods run: r²SCAN) used 2.8 vCPU-minutes.", "Of these, the runs added for the analysis of the Fermi level (methods run: r²SCAN) used 2.8 vCPU-minutes.", "A calculation may also rest on runs that weren't added for it."]}}